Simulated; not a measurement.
{"formula": "Cs3Ba2UTe6", "space_group": "C2/m", "property": "band gap", "method": {"name": "HSE06, without phonons or spin–orbit coupling", "program": "dft", "known_error": "We have no test on such magnets, and in our tests on four magnetic dioxides of actinides HSE06 missed the measured gap by 0.3 eV on average."}, "notes": ["Whether the gap is direct is judged in the zone of the magnetic cell, which is twice as large as the crystal's primitive cell and folds its bands.", "Spin–orbit coupling, which is left out, splits a partly filled f shell, and may change this gap markedly.", "The remaining notes are on the crystal's structure and ground state.", "A partly filled 5f shell has several states in r²SCAN, and a calculation can end in one that is up to 0.1 eV per atom above the lowest, with another gap and another ranking of the magnetic orders.", "The ground state's moments on uranium are the spins alone, without the orbital moments that spin–orbit coupling brings. The real moments on uranium, and their order, may be quite different, or they may vanish.", "r²SCAN+rVV10 can choose the wrong magnetic order, or give one to a crystal that really has none."], "values": {"band_gap_eV": 1.42, "gap_type": "indirect", "least_direct_gap_eV": 1.48, "band_gap_with_spin_orbit_eV": null}, "structure": {"cell": {"a": 8.462, "b": 14.577, "c": 9.179, "beta": 107.77}, "sites": [["Cs", "2a", 0, 0, 0], ["Cs", "4g", 0, 0.3212, 0], ["Ba", "4h", 0, 0.165, 0.5], ["U", "2d", 0, 0.5, 0.5], ["Te", "4i", 0.278, 0, 0.7046], ["Te", "8j", 0.2126, 0.353, 0.6986]], "relaxed_in": "r²SCAN+rVV10", "starting_structure": "a calculated one from the Alexandria database"}, "ground_state": {"method": "r²SCAN+rVV10", "program": "dft", "energy_above_hull_meV_per_atom": 11, "band_gap_eV": 0.95, "band_gap_with_spin_orbit_eV": 0.92, "magnetic_order": "antiferromagnetic"}, "notes_on_the_results": {"notes": ["HSE06 with spin–orbit coupling isn't set up here for magnets. The change that the coupling makes in r²SCAN+rVV10 would leave a gap of 1.38 eV, but what it does to this partly filled shell there needn't hold in HSE06."]}, "run_times": {"this_property": ["HSE06 single point with band energies, 2 runs (24 atoms, 6 k-points, bands at 8 k-points, spin-polarised): 22 to 28 min each on 32 vCPUs (Intel Xeon).", "PBEsol+U single point, 2 runs (24 atoms, 3 k-points, spin-polarised): 37 to 58 s each on 4 vCPUs (AMD EPYC).", "PBEsol+U search for the lowest filling of the orbitals (24 atoms, 3 k-points, spin-polarised, light settings): 4.5 min on 4 vCPUs (AMD EPYC).", "Together these used 27 vCPU-hours."]}}